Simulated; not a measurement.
{"formula": "Ca2LaRh9", "space_group": "R-3m", "property": "Bader charges", "method": {"name": "r²SCAN, with Bader's analysis of the density", "program": "our DFT code", "known_error": "In our tests on over 100 crystals, our DFT code's and VASP's mean charges of an element differed by 0.01 e in the median, and by about 0.3 e at most, in perchlorates, where our DFT code's match a calculation with all the electrons."}, "notes": ["Sites are numbered by element in the order of the structure's list, and are given only where an element's atoms differ by 0.05 e or more.", "A Bader charge is not an oxidation state: in a salt it's usually smaller, and in an alloy it also counts how the atoms share the space.", "Our own script averages the atoms' charges, and gives any maximum of the density on a bond between two like atoms of a non-metal or metalloid to those atoms.", "Electrons between the atoms, as in an electride, count as an atom's unless the density has a maximum there."], "values": {"mean_charges_e": {"Ca": 1.35, "La": 1.59, "Rh": -0.48}, "charges_of_unlike_sites_e": {"Rh1": -0.68, "Rh2": -0.29, "Rh3": -0.51}, "mean_basin_volumes_Å3": {"Ca": 12.8, "La": 19.6, "Rh": 18.3}}, "structure": {"cell": {"a": 5.28, "c": 26.071}, "sites": [["Ca", "6c", 0, 0, 0.1411], ["La", "3a", 0, 0, 0], ["Rh", "3b", 0, 0, 0.5], ["Rh", "6c", 0, 0, 0.3324], ["Rh", "18h", 0.1654, 0.8346, 0.4153]], "relaxed_in": "r²SCAN", "starting_structure": "a calculated one from the Alexandria database"}, "ground_state": {"method": "r²SCAN", "program": "our DFT code", "energy_above_hull_meV_per_atom": 17, "magnetic_order": "none"}, "repeats": [{"of": "Bader's analysis", "report": ["The program critic2 divided VASP's r²SCAN density of our DFT code's structure among the atoms by Bader's method.", "Bader charges, in e, as each element's mean: Ca +1.34, La +1.58 and Rh −0.47.", "Where an element's atoms differ, their charges by site are: Rh1 −0.67, Rh2 −0.29 and Rh3 −0.51."]}], "run_times": {"this_property": ["Our DFT code, r²SCAN single point with Bader charges (12 atoms, 500 k-points): 41 s on 4 vCPUs (AMD EPYC)."]}}